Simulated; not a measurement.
{"material": "amorphous SiO₂/largely crystalline HfO₂ with an oxide layer of 75% Ge and 25% Ce", "family": "dipole layers between amorphous silica and largely crystalline hafnia", "design": {"dopant": "Ge", "codopant": "Ce", "share": 25}, "added_cations_1e14_per_cm2": {"Ce": 1.81, "Ge": 5.44}, "method": "Learned potentials made this structure. NEP89 quenched the two films, and PET-MAD relaxed them, and then, with every mass set to 25 u, melted the middle of the stack at 5000 K, held it at 3200 K for 4.5 ps, cooled it to 1400 K in 9 ps and then to 100 K, and relaxed it. r²SCAN at 500 eV (PAW, Γ point, dipole correction) then relaxed it for up to 12 steps, towards 0.12 eV/Å. Atoms tagged 0 stayed where the potentials put them, and those tagged 2 moved as one body. The undoped stacks' and crystalline oxides' values were calculated beforehand in the DFT code, with the same PAW files. A threshold shift is the vacuum step of a blank, which is the same stack with a layer of HfO₂, less this stack's.", "check_against_measurements": "This method missed its check: for six elements, differences between mean shifts were 0.32 V off, where 0.25 was allowed and predicting no change gives 0.44. That supports a large change's direction, and not its size. The other quantities are unchecked. No measured shift was compared for Ce. No measured shift was compared for Ge.", "limits": "There is no silicon channel, gate metal or fixed charge, and the layer was put at the interface by hand. The potentials have no explicit long-range electrostatics. PET-MAD's energies favour large dipoles more than r²SCAN's do, so it probably exaggerates differences between layers. The slab's free faces can set its gap. The melt's height is fixed by an assumed volume for each oxide, which the added thickness mostly repeats.", "note": "This is one small glass. Its step scatters from glass to glass by 0.6 to 1.2 V, depending on the layer, so only the mean of many is a prediction. A state's shares are as the DFT code divides it among the atoms, and another division would give other shares.", "zero_of_the_shifts": "The blank only adds HfO₂ to HfO₂, which should shift nothing, yet its vacuum step lies 0.26 ± 0.05 V from that of the stack with no layer, for an unknown cause. So the zero of these shifts is unsure by about that much, and those from the blank were mostly more negative than the measured ones.", "threshold_shift_of_all_cells_V": {"mean": -0.281, "standard_error": 0.07, "cells": 121, "mean_from_the_stack_with_no_layer": -0.006}, "r2SCAN": {"vacuum_step_hafnia_less_silica_eV": -1.542, "slab_gap_eV": 2.147, "highest_filled_state_shares": {"Si": 0.02, "O": 0.95, "Hf": 0.02, "Ge": 0.0, "Ce": 0.01}, "lowest_empty_state_shares": {"Si": 0.0, "O": 0.04, "Hf": 0.0, "Ge": 0.0, "Ce": 0.96}, "threshold_shift_V": 0.301, "largest_force_left_eV_per_angstrom": 0.099, "dopants": {"Ce": {"effective_coordination_number": 5.03, "oxygen_bond_angstrom": 2.223, "share_of_its_oxygens_on_Si": 0.33, "share_of_its_oxygens_on_Hf": 0.58}, "Ge": {"effective_coordination_number": 4.26, "oxygen_bond_angstrom": 1.776, "share_of_its_oxygens_on_Si": 0.3, "share_of_its_oxygens_on_Hf": 0.57}}, "Si_O_Si_bridges": 41, "oxygens_on_one_Si": 14, "O_O_bonds": 0}, "structure_from_the_learned_potentials": {"cell_angstrom": [10.5, 10.5, 29.0], "elements": "Si Si O O O O Si Si O Si Si Si O O Si O O O O O Si Si Si O Si Si O O Si Si O Si O O O O O Si Si O O O O O O O O O O O Si O Si O O O Si O O O Si O O O O O O O O Si Si O O O O O Hf Hf Hf O O O Hf O O O O O Hf O Hf O Hf O O O O Hf O O Hf O Hf Hf Hf O O Hf Hf O Hf O O O O O Hf O O O O O Hf Hf Hf O Hf O Hf O O O O O O Hf O O O O O Hf O Hf O O Ge Ge Ge O Ge O O O Ce O O Ge O Ce O O O O Ge O O O", "tags": "111011101000100000101010100111110001000011100110010010100101111001100101112111111212122221212121122212221112112222121112212121122211112222221121111111111111111111111111", "positions_angstrom": [[4.884, 9.993, 12.264], [8.236, 0.923, 9.157], [1.771, 5.654, 9.504], [2.651, 1.291, 7.145], [6.153, 9.017, 12.622], [0.261, 9.058, 11.676], [7.588, 9.34, 13.296], [8.625, 1.405, 6.036], [1.372, 4.168, 18.338], [2.862, 2.906, 7.076], [1.826, 6.92, 8.429], [10.411, 3.842, 5.986], [7.569, 7.712, 9.873], [6.499, 3.457, 7.309], [7.624, 4.631, 7.353], [4.256, 3.054, 6.154], [7.015, 5.874, 6.53], [8.949, 10.359, 5.613], [9.365, 6.058, 10.648], [7.37, 8.236, 5.488], [9.895, 10.404, 11.444], [3.783, 0.12, 7.183], [2.71, 4.326, 9.903], [3.461, 9.398, 6.152], [7.856, 6.091, 10.093], [7.291, 8.768, 8.694], [8.755, 1.414, 7.679], [7.291, 1.958, 12.894], [10.428, 2.496, 15.722], [9.245, 4.956, 14.411], [8.507, 10.184, 12.269], [5.299, 4.931, 11.496], [2.096, 7.242, 5.283], [6.136, 8.044, 7.804], [7.091, 1.838, 5.55], [6.648, 5.696, 11.085], [9.135, 4.276, 6.899], [0.604, 6.722, 5.77], [6.324, 7.329, 6.34], [3.176, 3.6, 8.534], [5.48, 0.745, 11.385], [2.385, 1.829, 13.063], [0.178, 1.287, 11.835], [7.843, 4.937, 8.917], [9.776, 2.42, 5.404], [9.925, 5.916, 13.339], [1.897, 8.278, 9.48], [1.421, 3.504, 6.569], [3.222, 7.095, 7.606], [10.276, 3.774, 14.744], [3.409, 7.758, 6.127], [8.639, 8.682, 7.735], [6.509, 1.99, 11.454], [4.869, 7.239, 5.619], [3.878, 9.173, 11.229], [10.0, 7.893, 5.505], [8.78, 8.806, 6.086], [2.225, 0.492, 10.534], [7.026, 10.352, 8.942], [7.552, 1.998, 10.189], [1.735, 1.709, 11.567], [5.651, 3.351, 11.543], [1.976, 3.16, 10.797], [5.224, 0.85, 6.958], [3.758, 9.966, 8.644], [9.07, 5.978, 15.734], [4.059, 5.009, 10.466], [0.204, 5.249, 5.149], [0.657, 6.54, 7.387], [2.896, 9.599, 9.98], [5.748, 2.313, 6.437], [9.462, 0.159, 9.883], [6.189, 5.93, 20.056], [6.236, 2.571, 20.216], [7.92, 2.473, 23.845], [8.272, 8.288, 16.683], [10.328, 3.984, 19.649], [4.934, 4.271, 19.628], [4.984, 7.603, 19.762], [3.823, 4.998, 17.871], [8.317, 7.496, 19.15], [2.67, 5.978, 23.839], [10.086, 7.96, 19.796], [10.361, 2.476, 23.788], [0.844, 0.656, 18.205], [7.922, 5.972, 23.84], [2.663, 9.477, 23.843], [10.315, 7.729, 21.831], [9.066, 7.725, 23.418], [2.068, 5.692, 12.36], [6.479, 9.473, 22.318], [1.034, 2.271, 20.162], [9.067, 0.722, 23.42], [8.613, 4.464, 18.788], [7.592, 4.22, 22.028], [2.668, 7.652, 16.832], [1.002, 9.618, 20.176], [3.813, 0.724, 23.418], [5.065, 0.723, 21.833], [7.594, 0.721, 22.032], [5.028, 0.942, 19.706], [5.066, 7.722, 21.831], [3.813, 7.726, 23.415], [3.816, 4.225, 23.42], [2.285, 2.222, 18.07], [7.757, 4.409, 14.04], [0.353, 8.286, 15.098], [1.23, 5.978, 22.312], [7.502, 9.378, 18.354], [9.147, 2.076, 19.64], [6.48, 5.972, 22.317], [7.593, 7.724, 22.03], [5.065, 4.223, 21.835], [10.317, 0.724, 21.832], [3.149, 8.135, 19.227], [10.362, 5.977, 23.785], [2.082, 9.404, 18.096], [2.902, 7.706, 13.907], [7.312, 2.218, 15.783], [2.343, 7.728, 22.024], [2.344, 0.727, 22.026], [3.434, 0.322, 18.576], [6.478, 2.47, 22.318], [4.653, 4.255, 16.196], [1.227, 9.478, 22.313], [6.021, 9.458, 20.15], [7.808, 2.462, 18.125], [10.357, 9.478, 23.787], [1.23, 2.476, 22.315], [2.668, 2.477, 23.844], [6.454, 0.774, 18.355], [2.442, 10.044, 15.818], [0.691, 5.977, 20.101], [5.986, 7.919, 18.053], [5.104, 9.473, 23.786], [9.066, 4.221, 23.415], [5.11, 2.473, 23.792], [5.112, 5.977, 23.791], [7.915, 9.473, 23.851], [2.344, 4.226, 22.028], [3.597, 5.878, 20.095], [3.208, 1.32, 14.799], [10.316, 4.222, 21.83], [2.273, 6.179, 18.588], [1.491, 2.186, 15.99], [3.219, 5.127, 15.11], [3.257, 5.961, 13.596], [10.382, 0.711, 19.824], [2.121, 8.339, 15.324], [6.128, 5.607, 16.064], [8.291, 0.723, 15.588], [9.102, 9.846, 19.629], [8.39, 8.027, 13.808], [9.571, 2.789, 17.06], [7.342, 6.048, 17.644], [4.262, 0.04, 13.663], [4.833, 5.599, 12.901], [6.792, 2.963, 14.225], [8.504, 0.367, 17.259], [0.43, 6.899, 11.751], [3.789, 2.335, 16.62], [0.699, 7.775, 18.219], [9.81, 1.192, 14.903], [6.162, 3.811, 17.93], [9.215, 7.719, 15.336], [7.281, 10.196, 14.653], [3.737, 2.632, 19.499], [5.075, 3.0, 14.503]]}, "structure_after_r2SCAN": {"cell_angstrom": [10.5, 10.5, 29.0], "elements": "Si Si O O O O Si Si O Si Si Si O O Si O O O O O Si Si Si O Si Si O O Si Si O Si O O O O O Si Si O O O O O O O O O O O Si O Si O O O Si O O O Si O O O O O O O O Si Si O O O O O Hf Hf Hf O O O Hf O O O O O Hf O Hf O Hf O O O O Hf O O Hf O Hf Hf Hf O O Hf Hf O Hf O O O O O Hf O O O O O Hf Hf Hf O Hf O Hf O O O O O O Hf O O O O O Hf O Hf O O Ge Ge Ge O Ge O O O Ce O O Ge O Ce O O O O Ge O O O", "tags": "111011101000100000101010100111110001000011100110010010100101111001100101112111111212122221212121122212221112112222121112212121122211112222221121111111111111111111111111", "positions_angstrom": [[4.914, 9.906, 12.124], [8.265, 0.891, 9.132], [1.809, 5.661, 9.499], [2.651, 1.291, 7.145], [6.189, 8.921, 12.408], [0.348, 9.062, 11.614], [7.614, 9.197, 13.106], [8.625, 1.405, 6.036], [1.428, 3.979, 18.058], [2.862, 2.906, 7.076], [1.826, 6.92, 8.429], [10.411, 3.842, 5.986], [7.54, 7.714, 9.876], [6.499, 3.457, 7.309], [7.624, 4.631, 7.353], [4.256, 3.054, 6.154], [7.015, 5.874, 6.53], [8.949, 10.359, 5.613], [9.432, 6.171, 10.534], [7.37, 8.236, 5.488], [9.95, 10.374, 11.369], [3.783, 0.12, 7.183], [2.739, 4.332, 9.909], [3.461, 9.398, 6.152], [7.894, 6.108, 10.07], [7.291, 8.768, 8.694], [8.755, 1.414, 7.679], [7.295, 1.761, 12.78], [10.458, 2.311, 15.544], [9.309, 4.764, 14.196], [8.552, 10.092, 12.15], [5.382, 4.871, 11.433], [2.096, 7.242, 5.283], [6.136, 8.044, 7.804], [7.091, 1.838, 5.55], [6.737, 5.654, 11.097], [9.135, 4.276, 6.899], [0.604, 6.722, 5.77], [6.324, 7.329, 6.34], [3.176, 3.6, 8.534], [5.457, 0.685, 11.246], [2.429, 1.749, 12.959], [0.176, 1.284, 11.77], [7.843, 4.937, 8.917], [9.776, 2.42, 5.404], [9.981, 5.729, 13.136], [1.86, 8.281, 9.44], [1.421, 3.504, 6.569], [3.222, 7.095, 7.606], [10.327, 3.584, 14.56], [3.409, 7.758, 6.127], [8.639, 8.682, 7.735], [6.514, 1.905, 11.352], [4.869, 7.239, 5.619], [3.852, 9.1, 11.155], [10.0, 7.893, 5.505], [8.78, 8.806, 6.086], [2.214, 0.476, 10.472], [7.026, 10.352, 8.942], [7.594, 1.982, 10.137], [1.734, 1.692, 11.491], [5.706, 3.288, 11.481], [1.985, 3.148, 10.757], [5.224, 0.85, 6.958], [3.758, 9.966, 8.644], [9.112, 5.791, 15.51], [4.137, 4.98, 10.409], [0.204, 5.249, 5.149], [0.657, 6.54, 7.387], [2.868, 9.578, 9.94], [5.748, 2.313, 6.437], [9.511, 0.122, 9.81], [6.202, 5.729, 19.741], [6.283, 2.354, 19.874], [7.934, 2.254, 23.52], [8.345, 8.119, 16.419], [10.331, 3.776, 19.31], [4.94, 4.082, 19.335], [4.991, 7.394, 19.446], [3.898, 4.89, 17.623], [8.308, 7.299, 18.858], [2.684, 5.758, 23.514], [10.086, 7.736, 19.48], [10.376, 2.257, 23.463], [0.818, 0.429, 17.921], [7.936, 5.752, 23.515], [2.677, 9.258, 23.518], [10.329, 7.509, 21.506], [9.08, 7.506, 23.093], [2.114, 5.506, 12.197], [6.494, 9.254, 21.993], [1.048, 2.063, 19.833], [9.081, 0.503, 23.095], [8.593, 4.275, 18.523], [7.607, 4.0, 21.704], [2.694, 7.449, 16.565], [1.005, 9.381, 19.864], [3.828, 0.505, 23.093], [5.08, 0.504, 21.508], [7.609, 0.501, 21.707], [5.02, 0.736, 19.391], [5.08, 7.503, 21.506], [3.828, 7.507, 23.09], [3.83, 4.006, 23.095], [2.272, 2.009, 17.839], [7.83, 4.233, 13.793], [0.402, 8.021, 14.731], [1.244, 5.759, 21.987], [7.501, 9.184, 18.064], [9.134, 1.868, 19.4], [6.494, 5.753, 21.992], [7.608, 7.505, 21.705], [5.08, 4.004, 21.51], [10.331, 0.505, 21.507], [3.158, 7.931, 18.944], [10.377, 5.758, 23.46], [2.074, 9.196, 17.823], [2.947, 7.544, 13.668], [7.37, 2.07, 15.594], [2.358, 7.509, 21.699], [2.359, 0.508, 21.702], [3.41, 0.133, 18.304], [6.493, 2.251, 21.993], [4.673, 4.086, 15.952], [1.241, 9.258, 21.988], [6.031, 9.248, 19.834], [7.771, 2.268, 17.907], [10.372, 9.258, 23.463], [1.244, 2.257, 21.99], [2.683, 2.258, 23.519], [6.406, 0.56, 18.019], [2.42, 9.852, 15.6], [0.68, 5.771, 19.784], [5.998, 7.718, 17.734], [5.119, 9.254, 23.461], [9.081, 4.002, 23.091], [5.125, 2.254, 23.467], [5.126, 5.758, 23.466], [7.929, 9.254, 23.526], [2.359, 4.007, 21.704], [3.587, 5.68, 19.844], [3.235, 1.152, 14.652], [10.33, 4.003, 21.505], [2.291, 5.985, 18.308], [1.517, 1.98, 15.797], [3.168, 4.939, 14.934], [3.282, 5.785, 13.438], [10.355, 0.495, 19.514], [2.146, 8.159, 15.076], [6.168, 5.399, 15.747], [8.314, 0.554, 15.382], [9.093, 9.628, 19.355], [8.413, 7.852, 13.55], [9.641, 2.619, 16.903], [7.356, 5.864, 17.352], [4.321, -0.099, 13.545], [4.898, 5.489, 12.85], [6.833, 2.832, 14.056], [8.523, 0.208, 17.053], [0.524, 6.877, 11.696], [3.823, 2.169, 16.414], [0.687, 7.572, 17.893], [9.838, 1.015, 14.719], [6.162, 3.638, 17.637], [9.252, 7.524, 15.066], [7.304, 9.989, 14.502], [3.76, 2.438, 19.232], [5.12, 2.859, 14.303]]}, "run_times": ["melt and quench of 2 cells with the learned potential PET-MAD, 64 runs (168 atoms): 2,099 to 6,248 s each on 4 vCPUs (AMD EPYC, Intel Xeon).", "r²SCAN relaxation, 127 runs (168 atoms): 336 to 10,335 s each on 16 vCPUs (AMD EPYC, Intel Xeon).", "HSE06 single point, 4 runs (168 atoms): 605 to 1,280 s each on 16 vCPUs (AMD EPYC, Intel Xeon)."]}